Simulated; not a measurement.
{"formula": "CaSe", "space_group": "Fm-3m", "property": "a calculation that gave no result", "of": {"calculation": "a search for hops in a learned potential", "settings": {"ion": "Se", "by": "interstitial"}}, "method": {"name": "a search for hops in a learned potential, for the crystal as relaxed in r²SCAN+rVV10", "program": "UPET 0.3.1, and the DFT code"}, "notes": ["The remaining notes are on the crystal's structure and ground state.", "The gap in r²SCAN+rVV10 is typically 20 to 30% too narrow, by our tests."], "structure": {"cell": {"a": 5.908}, "sites": [["Ca", "4a", 0, 0, 0], ["Se", "4b", 0.5, 0.5, 0.5]], "relaxed_in": "r²SCAN+rVV10", "starting_structure": "a measured one from the Crystallography Open Database"}, "ground_state": {"method": "r²SCAN+rVV10", "program": "dft", "energy_above_hull_meV_per_atom": 0, "magnetic_order": "none"}, "notes_on_the_results": {"notes": ["No barrier is given for interstitial Se, since the learned potential PET-MAD lets the extra Se bond to another, as a neutral atom would and an ion wouldn't, so it may have missed the ion's own hops. So DFT had no sound path to calculate. The search ran in the learned potential PET-MAD, in a supercell of 54 atoms that repeats every 12.5 Å, with the crystal's lattice held. The interstitial and its saddles were then relaxed again in a cell of 324 atoms (21.7 Å), whose energies are given. The potential has no notion of charge. The interstitial is a pair of Se atoms 2.33 Å apart that share one Se site. Energies are counted from the interstitial's lowest form. The lowest hops are one in which 3 atoms move together, by 1.85, 1.18 and 1.15 Å, with its saddle at 0.24 eV; one in which the interstitial only turns in place, 2 atoms moving by 1.18 and 1.15 Å, at 0.31 eV. Of 5 candidate hops, 4 were followed to a saddle, and 2 of those proved to be several hops in a row. The search dropped 1 of the 5 beforehand, for lying over about 5 eV halfway or for sliding to another resting place. As the potential relaxes them, without DFT, the hops that it followed to a saddle cross the crystal along ⟨110⟩ at 0.24 eV. That figure doesn't count as a value. Every barrier, place, length and energy here, but the perfect crystal's, comes from structures that the learned potential relaxed and DFT didn't. In the supercell the potential has 0.24 eV for the saddle that limits its own easiest path, and on the same structures, with no atom moved, a second potential, PET-OMat, has 0.14 eV."]}, "run_times": {"this_calculation": ["The learned potential PET-MAD, relaxations and nudged elastic bands for an interstitial's hops, then single points of the smaller cell in PET-OMat (55 atoms, at least 4 paths, minima and saddles relaxed again with 325 atoms): 3.1 min on 16 vCPUs (AMD EPYC)."]}}